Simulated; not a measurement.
{"formula": "HgHfS2", "space_group": "P3m1", "property": "refractive index and optical absorption", "method": {"name": "r²SCAN+rVV10 by independent particles, moved to HSE06's gap, without excitons, local fields, phonons or spin–orbit coupling", "program": "dft", "known_error": "In our tests on 54 crystals with direct gaps over 1.2 eV, it missed the refractive index measured below the gap by 3% on average, while Abbe numbers were about a quarter too high, and absorption near the edge was often only half the measured."}, "notes": ["If p, d or f levels of Hg form a band edge, spin–orbit coupling mixes them, which can brighten a weak or forbidden transition, though not one that parity forbids, and can shrink the spread between polarisations.", "The remaining notes are on the crystal's structure and ground state.", "Another structure of this formula, one from Alexandria in space group P2, lies 9 meV per atom below the crystal."], "caution": "Some of these results are doubtful; see the notes after them.", "values": {"refractive_index_at_long_wavelengths": 3.19, "electronic_permittivity": 10.2, "refractive_index_at_589_nm": 3.34, "refractive_index_at_589_nm_by_polarisation": {"across c": 3.58, "along c": 2.85}, "birefringence_at_long_wavelengths": 0.113, "birefringence_at_589_nm": 0.727, "abbe_number": null, "onset_of_direct_absorption_at_1_per_μm_eV": 0.63, "onset_above_band_gap_eV": 0.34, "onset_of_direct_absorption_at_10_per_μm_eV": 2.22, "direct_absorption_at_589_nm_per_μm": 8.2, "efficiency_of_an_ideal_solar_cell_0.5_μm_thick_by_direct_absorption_percent": 4.1}, "structure": {"cell": {"a": 3.593, "c": 9.106}, "sites": [["Hg", "1a", 0, 0, 0], ["Hf", "1b", "1/3", "2/3", 0.4783], ["S", "1a", 0, 0, 0.6383], ["S", "1c", "2/3", "1/3", 0.3181]], "relaxed_in": "r²SCAN+rVV10", "starting_structure": "a calculated one from the Alexandria database"}, "ground_state": {"method": "r²SCAN+rVV10", "program": "dft", "energy_above_hull_meV_per_atom": 58, "magnetic_order": "none"}, "notes_on_the_results": {"notes": ["Every transition is moved up by 0.17 eV, which makes the least direct gap 0.61 eV, as in HSE06. The band gap in HSE06 is 0.30 eV, and without phonons nothing is absorbed between the two.", "The transition across r²SCAN+rVV10's least direct gap, at M, is weak: its Kane energy 2|p|²/m is 0.54 eV, as a mean over polarisations (0.10 across c and 1.4 along c). The first transition at that point whose mean Kane energy is 1 eV or more lies 1.91 eV higher.", "Some polarisation reaches 1 per μm at 0.61 eV, and at 0.87 eV all of them do, a spread of 0.26 eV. By axis, it is first reached at 0.87 eV across c and 0.61 eV along c.", "Up to 8 eV, the mean ε₂, smoothed by 0.1 eV, has peaks of 20 at 3.1 eV, 8.3 at 6.5 eV and 6.7 at 7.4 eV.", "Light of 589 nm lies above the direct gap, so the index there is the real part of a complex one, which we haven't tested and which can change fast with the wavelength. The mean index rises by 0.7431 from 656 to 486 nm, for an Abbe number of 3.2, which doesn't count, since the crystal absorbs at or near those wavelengths.", "Sunlight (AM1.5G) offers 69.0 mA/cm² above the band gap of 0.30 eV, of which a film 500 nm thick on a mirror, with no reflection at its front, absorbs 60.4 by direct transitions. With only the radiative loss of a perfect absorber with that gap, a film's efficiency would be 4.1%.", "The onsets share the error of HSE06's gap. In our tests on 27 semiconductors to which it gave under 1 eV, HSE06 missed the measured gap by 0.2 eV on average.", "The remaining notes are on the crystal's structure and ground state.", "The crystal's strongest bonds, judged by their lengths, formed layers before its relaxation, and now form a three-dimensional network.", "In r²SCAN+rVV10, a gap as narrow as this crystal's is often half the real one, or less."]}, "run_times": {"this_property": ["HSE06 single point with band energies, 2 runs (4 atoms, 144 k-points): 14 s (bands at 2 k-points) and 16 s (bands at 6 k-points) on 16 vCPUs (AMD EPYC).", "r²SCAN+rVV10 single point with independent-particle optics (4 atoms, 400 k-points, 54 bands, k·p interpolation between the k-points): 15 s on 4 vCPUs (AMD EPYC).", "r²SCAN+rVV10 single point with independent-particle optics (4 atoms, 400 k-points, 1 k-point for the optics, 11 empty bands): 9 s on 4 vCPUs (AMD EPYC).", "Together these used 9.6 vCPU-minutes."]}}